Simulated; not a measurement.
{"material": "amorphous Al₀.₉Zr₀.₁O₁.₃₃N₀.₁₅ on GaN", "family": "amorphous insulators on GaN and silicon carbide", "design": {"channel": "GaN", "host": "Al", "guest": "Zr", "share": 0.1, "nitrogen": 0.1}, "what": "one cell of amorphous Al₀.₉Zr₀.₁O₁.₃₃N₀.₁₅", "formula": "Al45Zr5N7O67", "method": "Quenched from the melt with the learned potential PET-MAD, which also gave the vibrations, and relaxed with its cell in r²SCAN (our DFT code). The gap with vibrations is from one snapshot, so its difference from the gap at rest is noisy. A gap is at Γ. It passes over one filled level for every 20 anions, and up to as many empty ones that are spread over fewer than ten atoms. The number of empty levels that are passed over is 1 in r²SCAN, 1 in HSE06, and in dielectric-dependent PBE0 1 at rest and 0 in the snapshot. So those four gaps may not all end on the same level. With no empty level passed over in each, and the same filled ones, the gaps would be 4.00, 5.04, 6.48 and 6.28 eV. Our DFT code is version 0.2.0, and VASP is version 6.6.1, in our patched build r10. PET-MAD gives forces in two ways, as the gradient of its energy and by a quicker direct prediction, which needn't agree with it. This cell was quenched with the gradient, and the glasses in the method's own check against measurements with the direct forces. The optical permittivity is from r²SCAN in VASP.", "check_against_measurements": {"summary": "Barriers for holes were compared with 18 photoemission values from three groups, mostly of simple oxides on GaN. A change of insulator within one group's values was 0.63 eV off, against 1.03 eV for predicting no change, but among the metal oxides alone it was hardly better than predicting no change. Barriers for electrons failed the same check (1.6 eV off, no better than no change), and oxynitrides, the interface's own dipole and the other properties are unchecked.", "properties": {"barrier for holes": {"bar": "missed, with an error in a change of 0.63 eV, where 0.5 was allowed and predicting no change gives 1.03", "least_change_taken_as_resolved": "0.65 eV"}}, "failed": {"barrier for electrons": "an error in a change of 1.63 eV, against a bar of 0.50 and 1.60 for predicting no change"}}, "known_limit": "Against 12 measured cases on GaN and SiC, ten of this method's conduction edges were within about 0.8 eV, as often high as low. MgO's was about 3 eV too low, and that of an oxide of Al and Ti 1.5 eV too high. So a change in the barrier for electrons between insulators was no better than predicting none.", "caveats": ["By our own rule, a cell is partly crystallised if its cations' strongest Bragg peak is over half a perfect crystal's. Glassy ones have 0.15 to 0.4 of it, and some lie between.", "The hybrid's gaps of these glasses can miss those of real films by about 2 eV either way. Silica's is 9.9 eV against a measured 8.9 (Afanas'ev and Stesmans, 2000), and MgO's barriers on GaN are 2.3 eV for holes and 0.1 for electrons, against a measured 1.2 and 2.8 (Supardan and colleagues, 2019)."], "quench_ps": 13.8, "partly_crystallised": false, "density_g_cm3": 3.372, "optical_permittivity_zz": 3.102, "gap_ev": {"r2scan": 4.421, "hse06": 5.419, "dielectric_dependent_pbe0": 6.854, "dielectric_dependent_pbe0_with_vibrations": 6.285}, "cations": {"Al": {"anions_around": 4.533, "median_bond_angstrom": 1.823}, "Zr": {"anions_around": 6.0, "median_bond_angstrom": 2.149}}, "largest_force_left_ev_angstrom": 0.038, "structure_from_learned_potential": {"lattice_angstrom": [[11.199, 0.0, 0.0], [0.0, 11.199, 0.0], [0.0, 0.0, 11.199]], "sites_fractional": [["Al", 0.2123, 0.3923, 0.2823], ["Al", 0.0437, 0.5844, 0.6828], ["O", 0.5431, 0.7171, 0.9333], ["Al", 0.447, 0.4727, 0.7379], ["N", 0.7686, 0.7969, 0.4388], ["O", 0.5981, 0.2401, 0.4866], ["O", 0.1418, 0.5192, 0.2108], ["Al", 0.2272, 0.9127, 0.176], ["Al", 0.9484, 0.8746, 0.7507], ["O", 0.2685, 0.2581, 0.9773], ["Al", 0.9259, 0.3298, 0.3208], ["O", 0.3508, 0.4302, 0.165], ["Al", 0.1883, 0.0618, 0.6992], ["O", 0.0871, 0.8056, 0.5106], ["N", 0.1487, 0.1102, 0.5314], ["O", 0.2677, 0.6591, 0.3823], ["Al", 0.7507, 0.2034, 0.517], ["Zr", 0.2525, 0.4556, 0.016], ["O", 0.2316, 0.2446, 0.2157], ["Al", 0.9176, 0.3856, 0.82], ["O", 0.9191, 0.5826, 0.5801], ["O", 0.0496, 0.7428, 0.7408], ["O", 0.5514, 0.9715, 0.0818], ["O", 0.0258, 0.4957, 0.8055], ["Zr", 0.1767, 0.2902, 0.5445], ["Al", 0.802, 0.9519, 0.3833], ["O", 0.3524, 0.7559, 0.5746], ["O", 0.3661, 0.8491, 0.2436], ["Al", 0.1311, 0.6517, 0.2981], ["O", 0.9795, 0.6544, 0.3617], ["O", 0.9249, 0.1833, 0.2611], ["Al", 0.6481, 0.3168, 0.7521], ["Al", 0.0019, 0.0482, 0.5512], ["O", 0.2711, 0.9314, 0.675], ["O", 0.7288, 0.0895, 0.4047], ["Al", 0.7057, 0.7997, 0.5993], ["O", 0.35, 0.4186, 0.8535], ["O", 0.7249, 0.8386, 0.0034], ["Al", 0.5609, 0.872, 0.9571], ["Al", 0.8846, 0.4225, 0.5759], ["O", 0.8482, 0.0074, 0.7836], ["O", 0.8847, 0.1439, 0.5827], ["O", 0.3616, 0.9397, 0.4535], ["Al", 0.5933, 0.0256, 0.7178], ["O", 0.6331, 0.9924, 0.8709], ["Al", 0.49, 0.6734, 0.6025], ["O", 0.0443, 0.9854, 0.6897], ["Al", 0.3842, 0.7191, 0.8834], ["O", 0.459, 0.0787, 0.6475], ["O", 0.6847, 0.1583, 0.6937], ["N", 0.1722, 0.0221, 0.3017], ["O", 0.0805, 0.3063, 0.3506], ["Zr", 0.1187, 0.7336, 0.93], ["Al", 0.503, 0.3837, 0.1571], ["O", 0.5888, 0.3491, 0.288], ["Al", 0.6963, 0.4497, 0.9533], ["O", 0.2529, 0.4262, 0.4326], ["O", 0.05, 0.1197, 0.0937], ["O", 0.2772, 0.6282, 0.9843], ["Al", 0.4687, 0.2138, 0.5682], ["Al", 0.3259, 0.0084, 0.9325], ["Al", 0.4138, 0.9246, 0.6045], ["O", 0.4524, 0.6336, 0.763], ["Al", 0.2886, 0.56, 0.5071], ["O", 0.819, 0.9549, 0.2236], ["Al", 0.701, 0.4502, 0.229], ["Al", 0.0883, 0.8977, 0.3761], ["O", 0.4241, 0.5204, 0.5825], ["O", 0.5997, 0.4705, 0.8099], ["O", 0.8575, 0.8131, 0.6404], ["O", 0.0351, 0.3776, 0.5935], ["O", 0.4897, 0.0788, 0.2991], ["O", 0.9222, 0.8327, 0.9099], ["O", 0.6874, 0.1712, 0.1807], ["N", 0.8765, 0.4498, 0.2148], ["O", 0.4332, 0.1269, 0.8913], ["O", 0.609, 0.8249, 0.2489], ["O", 0.4766, 0.239, 0.0995], ["O", 0.7531, 0.6103, 0.901], ["O", 0.8525, 0.4088, 0.9629], ["Zr", 0.0947, 0.1941, 0.9496], ["Al", 0.6189, 0.6337, 0.8152], ["O", 0.6581, 0.2803, 0.907], ["Al", 0.8461, 0.7044, 0.987], ["Al", 0.278, 0.0717, 0.4225], ["Al", 0.3312, 0.1874, 0.111], ["O", 0.1815, 0.604, 0.6127], ["O", 0.5098, 0.7094, 0.4376], ["O", 0.2491, 0.7439, 0.8048], ["Al", 0.6038, 0.1846, 0.3243], ["Al", 0.7366, 0.8394, 0.1596], ["O", 0.3093, 0.0346, 0.0899], ["O", 0.1752, 0.8578, 0.0316], ["O", 0.6468, 0.6602, 0.6548], ["O", 0.407, 0.8793, 0.9084], ["O", 0.987, 0.6207, 0.0174], ["O", 0.8301, 0.3392, 0.4483], ["O", 0.1252, 0.8026, 0.2544], ["O", 0.1894, 0.0584, 0.8658], ["O", 0.9636, 0.2279, 0.8291], ["Al", 0.3681, 0.7849, 0.3989], ["Al", 0.8634, 0.6082, 0.2683], ["O", 0.0837, 0.3789, 0.021], ["O", 0.826, 0.7105, 0.1524], ["Al", 0.9268, 0.7317, 0.5064], ["N", 0.8036, 0.3525, 0.7021], ["Al", 0.4933, 0.9427, 0.2252], ["O", 0.9529, 0.9679, 0.4249], ["Al", 0.2016, 0.7747, 0.6507], ["Al", 0.6449, 0.7187, 0.3633], ["Al", 0.8295, 0.1039, 0.1659], ["Al", 0.9587, 0.4678, 0.0662], ["N", 0.5731, 0.8829, 0.6409], ["O", 0.8003, 0.0804, 0.0135], ["O", 0.3472, 0.2087, 0.471], ["O", 0.2449, 0.2256, 0.7171], ["O", 0.7131, 0.5832, 0.3215], ["Al", 0.7966, 0.9567, 0.9197], ["N", 0.6195, 0.4707, 0.0906], ["Al", 0.8482, 0.1617, 0.7357], ["O", 0.4842, 0.3092, 0.7028], ["Al", 0.3582, 0.2555, 0.8285], ["Al", 0.0919, 0.1595, 0.2473], ["Zr", 0.6086, 0.1423, 0.0116]]}, "structure_after_r2scan": {"lattice_angstrom": [[11.185, -0.079, -0.06], [-0.079, 11.01, 0.042], [-0.06, 0.042, 11.36]], "sites_fractional": [["Al", 0.2141, 0.3946, 0.2836], ["Al", 0.0451, 0.5828, 0.6831], ["O", 0.5445, 0.7138, 0.9323], ["Al", 0.448, 0.4723, 0.7375], ["N", 0.7671, 0.795, 0.4395], ["O", 0.5985, 0.2379, 0.4845], ["O", 0.1393, 0.5195, 0.2135], ["Al", 0.2247, 0.9116, 0.1764], ["Al", 0.9472, 0.8766, 0.7516], ["O", 0.2665, 0.2562, 0.9777], ["Al", 0.9276, 0.3301, 0.3232], ["O", 0.3516, 0.4353, 0.1646], ["Al", 0.1887, 0.0633, 0.6996], ["O", 0.0852, 0.8086, 0.5107], ["N", 0.149, 0.1101, 0.5308], ["O", 0.264, 0.6631, 0.384], ["Al", 0.7499, 0.1996, 0.5151], ["Zr", 0.2527, 0.453, 0.0159], ["O", 0.2299, 0.2477, 0.2131], ["Al", 0.9199, 0.3885, 0.8252], ["O", 0.919, 0.5835, 0.5825], ["O", 0.0489, 0.7445, 0.7396], ["O", 0.5526, 0.9683, 0.0806], ["O", 0.0309, 0.499, 0.8096], ["Zr", 0.1788, 0.2921, 0.5436], ["Al", 0.8013, 0.9506, 0.3803], ["O", 0.3515, 0.755, 0.5743], ["O", 0.364, 0.8475, 0.2449], ["Al", 0.128, 0.6517, 0.2999], ["O", 0.9777, 0.6533, 0.3649], ["O", 0.9263, 0.1854, 0.256], ["Al", 0.6495, 0.3176, 0.751], ["Al", 0.001, 0.0467, 0.5512], ["O", 0.2704, 0.9314, 0.6746], ["O", 0.7286, 0.0889, 0.4012], ["Al", 0.7065, 0.7994, 0.5974], ["O", 0.353, 0.4174, 0.854], ["O", 0.7268, 0.8386, 0.0031], ["Al", 0.561, 0.8705, 0.9563], ["Al", 0.8869, 0.4205, 0.5778], ["O", 0.8482, 0.01, 0.786], ["O", 0.8831, 0.1413, 0.5835], ["O", 0.3622, 0.942, 0.4546], ["Al", 0.5934, 0.0238, 0.7179], ["O", 0.6325, 0.9925, 0.87], ["Al", 0.4919, 0.678, 0.6044], ["O", 0.0433, 0.9889, 0.6909], ["Al", 0.384, 0.7155, 0.8817], ["O", 0.4598, 0.0785, 0.6477], ["O", 0.6851, 0.1582, 0.6904], ["N", 0.1739, 0.0228, 0.3019], ["O", 0.0825, 0.3046, 0.3529], ["Zr", 0.1175, 0.7313, 0.9263], ["Al", 0.5024, 0.3868, 0.1567], ["O", 0.5871, 0.3497, 0.2872], ["Al", 0.6971, 0.45, 0.953], ["O", 0.2535, 0.4302, 0.4325], ["O", 0.0526, 0.1114, 0.0953], ["O", 0.2787, 0.6261, 0.982], ["Al", 0.4702, 0.2154, 0.5675], ["Al", 0.3228, 0.0044, 0.9356], ["Al", 0.4119, 0.9245, 0.604], ["O", 0.4547, 0.6358, 0.7614], ["Al", 0.2891, 0.5654, 0.5092], ["O", 0.816, 0.9543, 0.2233], ["Al", 0.7022, 0.4479, 0.2262], ["Al", 0.0866, 0.8987, 0.375], ["O", 0.423, 0.5211, 0.5846], ["O", 0.6009, 0.4705, 0.8105], ["O", 0.8576, 0.8182, 0.6384], ["O", 0.0383, 0.3802, 0.5962], ["O", 0.489, 0.0782, 0.2939], ["O", 0.9238, 0.8332, 0.9088], ["O", 0.6863, 0.1734, 0.18], ["N", 0.8767, 0.4491, 0.2162], ["O", 0.4318, 0.1259, 0.8937], ["O", 0.6075, 0.8211, 0.2473], ["O", 0.4744, 0.2411, 0.0978], ["O", 0.7551, 0.612, 0.9001], ["O", 0.8533, 0.4088, 0.965], ["Zr", 0.0921, 0.1891, 0.9523], ["Al", 0.6211, 0.6351, 0.8138], ["O", 0.6591, 0.278, 0.9036], ["Al", 0.8477, 0.7057, 0.9893], ["Al", 0.2764, 0.0732, 0.4233], ["Al", 0.3293, 0.1874, 0.1128], ["O", 0.1808, 0.6043, 0.6127], ["O", 0.509, 0.7104, 0.4389], ["O", 0.2488, 0.74, 0.8034], ["Al", 0.6031, 0.1851, 0.3228], ["Al", 0.7333, 0.8376, 0.1574], ["O", 0.3104, 0.0324, 0.0908], ["O", 0.1773, 0.8548, 0.0307], ["O", 0.6495, 0.6576, 0.6546], ["O", 0.4065, 0.8771, 0.9097], ["O", 0.9875, 0.6209, 0.0192], ["O", 0.8334, 0.3372, 0.4503], ["O", 0.1191, 0.8034, 0.2532], ["O", 0.1891, 0.0569, 0.8656], ["O", 0.965, 0.2295, 0.8301], ["Al", 0.3683, 0.7877, 0.3986], ["Al", 0.8626, 0.6091, 0.2692], ["O", 0.0823, 0.3761, 0.0235], ["O", 0.8268, 0.7103, 0.152], ["Al", 0.9262, 0.7331, 0.5075], ["N", 0.8074, 0.3536, 0.7056], ["Al", 0.4922, 0.9407, 0.2214], ["O", 0.9522, 0.97, 0.4224], ["Al", 0.2014, 0.775, 0.6517], ["Al", 0.6426, 0.7155, 0.363], ["Al", 0.8268, 0.1051, 0.1653], ["Al", 0.9597, 0.4664, 0.0705], ["N", 0.5714, 0.879, 0.6402], ["O", 0.7998, 0.0834, 0.0147], ["O", 0.348, 0.2115, 0.4711], ["O", 0.2468, 0.2256, 0.7158], ["O", 0.7125, 0.5812, 0.3195], ["Al", 0.797, 0.9599, 0.9202], ["N", 0.6227, 0.4684, 0.0887], ["Al", 0.8488, 0.1657, 0.7341], ["O", 0.4871, 0.3104, 0.7], ["Al", 0.3557, 0.2536, 0.8309], ["Al", 0.0916, 0.159, 0.2464], ["Zr", 0.6061, 0.1446, 0.0123]]}, "run_times": ["r²SCAN and HSE06 on the channel's crystal in our DFT code (4 atoms): 11 s on 16 vCPUs (Intel Xeon).", "melt and quench of the insulator on the channel with PET-MAD, 10 runs (303 atoms): 1,510 to 3,004 s each on 16 vCPUs (AMD EPYC).", "r²SCAN relaxation of the stack in our DFT code, 10 runs (393 atoms): 268 to 513 s each on 16 vCPUs (AMD EPYC, Intel Xeon).", "melt, quench and vibrations of the glass with PET-MAD, on its energy's gradient, 6 runs (124 atoms): 4,601 to 4,819 s each on 4 vCPUs (AMD EPYC).", "r²SCAN relaxation of the glass in our DFT code, 6 runs (124 atoms): 85 to 219 s each on 16 vCPUs (AMD EPYC, Intel Xeon).", "levels of the glass in our DFT code, once with HSE06 and twice with dielectric-dependent PBE0, 6 runs (124 atoms): 155 to 206 s each on 16 vCPUs (AMD EPYC)."]}